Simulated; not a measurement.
{"formula": "C6H6AgN3O4", "space_group": "P2_1/c", "property": "Bader charges", "method": {"name": "r²SCAN+rVV10, with Bader's analysis of the density", "program": "our DFT code", "known_error": "In our tests on over 100 crystals, our DFT code's and VASP's mean charges of an element differed by 0.01 e in the median, and by about 0.3 e at most, in perchlorates, where our DFT code's match a calculation with all the electrons."}, "notes": ["Sites are numbered by element in the order of the structure's list, and are given only where an element's atoms differ by 0.05 e or more.", "A Bader charge is not an oxidation state: in a salt it's usually smaller, and in an alloy it also counts how the atoms share the space.", "Our own script averages the atoms' charges, and gives any maximum of the density on a bond between two like atoms of a non-metal or metalloid to those atoms.", "The remaining notes are on the crystal's structure and ground state.", "r²SCAN+rVV10 puts Cu's and Ag's filled d levels too high, so such a compound's gap is typically 0.6 to 1.1 eV too narrow, and can close."], "structure": {"cell": {"a": 7.853, "b": 7.974, "c": 12.518, "beta": 93.63}, "sites": [["Ag", "4e", 0.0444, 0.2291, 0.0348], ["C", "4e", 0.0774, 0.1684, 0.2927], ["C", "4e", 0.1782, 0.6595, 0.2723], ["C", "4e", 0.3252, 0.6499, 0.0994], ["C", "4e", 0.3699, 0.5366, 0.5922], ["C", "4e", 0.4141, 0.0211, 0.6165], ["C", "4e", 0.4478, 0.7053, 0.6181], ["O", "4e", 0.2452, 0.5182, 0.5283], ["O", "4e", 0.3104, 0.1434, 0.6275], ["O", "4e", 0.4297, 0.531, 0.883], ["O", "4e", 0.4498, 0.0854, 0.1427], ["N", "4e", 0.016, 0.6677, 0.1231], ["N", "4e", 0.018, 0.6636, 0.301], ["N", "4e", 0.1796, 0.6629, 0.166], ["H", "4e", 0.2151, 0.1689, 0.3002], ["H", "4e", 0.2918, 0.6523, 0.3253], ["H", "4e", 0.2711, 0.6507, 0.0167], ["H", "4e", 0.3883, 0.2081, 0.1308], ["H", "4e", 0.446, 0.2237, 0.9333], ["H", "4e", 0.5025, 0.7038, 0.7003]], "relaxed_in": "r²SCAN+rVV10", "starting_structure": "a measured one from the Crystallography Open Database"}, "values": {"mean_charges_e": {"Ag": 0.68, "C": 0.99, "O": -1.26, "N": -0.97, "H": 0.22}, "charges_of_unlike_sites_e": {"C1": 1.08, "C2": 1.08, "C3": 0.34, "C4": 1.69, "C5": 1.78, "C6": 0.0, "N1": -0.76, "N2": -1.27, "N3": -0.88, "H1": 0.17, "H2": 0.22, "H3": 0.12, "H4": 0.66, "H5": 0.09, "H6": 0.07}, "mean_basin_volumes_Å3": {"Ag": 22.2, "C": 7.1, "O": 16.0, "N": 12.8, "H": 4.6}}, "ground_state": {"method": "r²SCAN+rVV10", "program": "our DFT code", "energy_above_hull_meV_per_atom": 221, "magnetic_order": "none"}, "run_times": {"this_property": ["Our DFT code, r²SCAN+rVV10 single point with Bader charges (80 atoms, 60 k-points): 2.5 min on 16 vCPUs (Intel Xeon)."]}}